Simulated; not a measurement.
{"formula": "Ca3Au9Zn2", "space_group": "Immm", "property": "plasma frequency and Fermi velocity", "method": {"name": "r²SCAN", "program": "The DFT code and BoltzTraP2 26.3.1", "known_error": "In our tests on 28 metals, its plasma frequencies missed the measured ones by 13% in the median and were mostly too high, most of all in the magnets Fe and FeSn, at 1.7 and 2.6 times the measured."}, "notes": ["BoltzTraP2 interpolated the bands from 6422 irreducible k-points. The sums over the Fermi surface are at 300 K, without spin–orbit coupling. The plasma frequency is Drude's, unscreened. All electrons are taken to have one mean free path λ, which isn't calculated. Correlations that make electrons heavier are left out."], "values": {"plasma_frequency_eV": 4.9, "rms_fermi_velocity_1e5_m_per_s": 7.49, "resistivity_times_mean_free_path_1e-16_ohm_m2": 16.9, "lowest_plasma_frequency_eV": 4.81, "highest_plasma_frequency_eV": 4.98, "resistivity_times_mean_free_path_along_best_axis_1e-16_ohm_m2": 16.3, "resistivity_times_mean_free_path_along_worst_axis_1e-16_ohm_m2": 17.7}, "structure": {"cell": {"a": 4.206, "b": 10.569, "c": 12.974}, "sites": [["Ca", "2a", 0, 0, 0], ["Ca", "4i", 0, 0, 0.3032], ["Au", "2d", 0.5, 0, 0.5], ["Au", "8l", 0, 0.2933, 0.1276], ["Au", "8l", 0, 0.3724, 0.3405], ["Zn", "4h", 0, 0.2145, 0.5]], "relaxed_in": "r²SCAN", "starting_structure": "a calculated one from the Alexandria database"}, "ground_state": {"method": "r²SCAN", "program": "dft", "energy_above_hull_meV_per_atom": 39, "magnetic_order": "none"}, "notes_on_the_results": {"notes": ["The plasma frequency is 4.98 eV along b, 4.92 along c and 4.81 along a, with a root mean square of 4.90. On their own k-mesh, these sums have 0.34 states per eV and atom at the Fermi level.", "The resistivity times λ is 16.3 × 10⁻¹⁶ Ω m² along b, 16.7 along c and 17.7 along a, with a harmonic mean of 16.9."]}, "run_times": {"this_property": ["r²SCAN single point with band energies, 21 runs (14 atoms, 160 k-points): from 13 s (bands at 135 k-points) to 96 s (bands at 320 k-points) on 16 vCPUs, summing to 14 min.", "BoltzTraP2, band interpolation and Boltzmann transport, 5 runs (14 atoms, 6 bands): from 10 s (54 irreducible k-points) to 32 s (2,236 irreducible k-points) on 4 vCPUs (AMD EPYC), summing to 83 s.", "BoltzTraP2, band interpolation and Boltzmann transport (14 atoms, 6 bands, 6,422 irreducible k-points): 2.5 min on 32 vCPUs (AMD EPYC).", "Together these used 5.2 vCPU-hours."]}}